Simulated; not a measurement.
{"title": "The residual resistivity of CuAl2 (θ phase) with Pd on sites of Cu, 11.9 for each 100 of all its sites, which is 36% of its Cu sites", "composition, at.%": {"Cu": 21.4, "Al": 66.7, "Pd": 11.9}, "the perfect crystal": "CuAl2 (θ phase), I4/mcm (140)", "series": ["The residual resistivity of CuAl2 (θ phase) with Pd on sites of Cu", "The residual resistivity of CuAl2 (θ phase) with defects, about 12 for each 100 of all the crystal's sites", "The residual resistivity of aluminides with Pd on sites of the other element, about 12 for each 100 of all the crystal's sites"], "method": "The Kubo–Greenwood formula, summed by our own script on the levels and velocities of plane-wave PAW DFT in VASP 6.6.1, in r²SCAN, PBEsol and LDA, all on structures that PBEsol relaxed at 400 eV on 2×2×2 k-points. Each method has one self-consistent run on each cell, on 8 other inequivalent k-points, at 400 eV, with a Gaussian smearing of 0.1 eV and the PBE PAW datasets Al, Cu and Pd. These cells have no spin, since PBEsol, begun with parallel moments, had kept none over 0.15 μB by the end of its relaxation, though its iterations can lose weak ones. A periodic cell conducts perfectly by itself, so each one's conductivity, as a mean over directions, was summed with an added scattering rate η of 0.1 to 0.5 eV (a Lorentzian's half width), and fitted to 1/(ρ + aη) + cη. The result is the cells' mean ρ, and the extrapolation is our own. The atoms are at rest, so it leaves out phonons, as well as grain boundaries, surfaces, spin–orbit coupling and localisation beyond the cell.", "structures found by": "Three supercells of different shapes each had 70 Cu and 140 Al sites. In each, 25 random Cu atoms were replaced by Pd. Each cell was shaken and relaxed on the learned potential PET-MAD, and PBEsol then relaxed its atoms and its cell. The disorder is frozen in, and wasn't annealed. We didn't calculate whether the crystal would hold so much, or would hold it in this form, so a real film may instead have other defects, clusters or a second phase.", "our tests": "We compared about 680 of our results with about 3 defects for each 100 sites, in PBEsol, with the dilute limit by another method and program, which they needn't match exactly. In hosts with ample carriers, about 530 defects with no spin gave a median of 0.99 times that limit, with four fifths between 0.78 and 1.22 times, and all between 0.3 and 2.5. Another 70 weak scatterers, whose limit is under 5 µΩ·cm, gave 0.8 to 2.3 times, and 34 that were run with spin 0.2 to 1.9. In semimetals and other hosts with few carriers, 46 gave 0.1 to 3.3 times. That leaves out the cases that we call unresolved and ten whose guests lay in another place, and no larger amount was compared. The functionals share these errors, so their spread is no bound on them.", "lab check": "This method narrowly passed its lab check on crystals. r²SCAN (or PBEsol, for three with moments) was off by a factor of 1.32 on average, where our limit for passing is 1.35, against the measured residual resistivities of 21 crystals with 2 to 26% of vacancies or solutes. It gave 0.6 to 1.3 times the measured value, but 3.5 times for one nitride whose perfect crystal is unstable. It put in the right order all ten pairs that differ only in amount, and whose measured values differ by over 20%. None had interstitials or exchanged atoms, and none was of NiAl, TiN, Ru, Mo, Rh or Ir.", "results": {"r²SCAN": {"the residual resistivity, in µΩ·cm": 9.9, "the same from each cell alone, µΩ·cm": [11.7, 8.3, 9.6], "the same from η of 0.2 to 0.6 eV, µΩ·cm": 11.1, "the same for the perfect crystal, which should give zero, µΩ·cm": 0.8, "states at the Fermi level, per eV and atom": 0.36, "the perfect crystal's states there": 0.29}, "PBEsol": {"the residual resistivity, in µΩ·cm": 9.2, "the same from each cell alone, µΩ·cm": [10.7, 7.7, 9.1], "the same from η of 0.2 to 0.6 eV, µΩ·cm": 10.4, "the same for the perfect crystal, which should give zero, µΩ·cm": 0.7, "states at the Fermi level, per eV and atom": 0.38, "the perfect crystal's states there": 0.31}, "LDA": {"the residual resistivity, in µΩ·cm": 9.0, "the same from each cell alone, µΩ·cm": [10.5, 7.6, 9.0], "the same from η of 0.2 to 0.6 eV, µΩ·cm": 10.2, "the same for the perfect crystal, which should give zero, µΩ·cm": 0.7, "states at the Fermi level, per eV and atom": 0.38, "the perfect crystal's states there": 0.31}}, "the methods' range, as % of their mean": 10, "the resistivity over the number of defects for each 100 of all the sites, µΩ·cm": {"r²SCAN": 0.83, "PBEsol": 0.77, "LDA": 0.76}, "each element's rough share of the states at the Fermi level within the atoms' spheres, in r²SCAN, %": {"Cu": 32, "Al": 42, "Pd": 26}, "the relaxed cells, in PBEsol": {"density, g/cm³": 4.91, "the perfect crystal's density, g/cm³": 4.49, "swelling over the perfect crystal with as many sites, % by volume (unsure by 0.5 points or more)": 3.4, "the largest principal strain of any cell against the perfect crystal, at equal volumes, % (unsure by up to 2 points)": 1.3, "rms move of the atoms from their sites, Å": 0.06, "shortest and typical distance from an atom of the first element to the nearest of the second, Å": {"Pd–Pd": [2.54, 3.73], "Pd–Cu": [2.39, 2.49], "Pd–Al": [2.54, 2.57], "Cu–Cu": [2.32, 2.4], "Cu–Al": [2.52, 2.54], "Al–Al": [2.69, 2.71]}}, "the first cell": {"vectors, Å": [[-12.064, -6.01, 4.885], [-6.046, 12.02, -4.918], [-3.064, -9.085, -12.413]], "atoms, Å": [["Al", -17.16, -2.09, -9.97], ["Al", -16.07, -7.02, -7.6], ["Al", -16.1, -5.09, -9.97], ["Al", -17.18, -3.99, -7.58], ["Al", -14.17, 0.9, -12.41], ["Al", -13.07, -4.01, -10.02], ["Al", -13.07, -2.11, -12.42], ["Al", -14.18, -1.0, -9.93], ["Al", -5.11, -8.1, -9.86], ["Al", -10.07, -1.02, -12.42], ["Al", -10.06, 0.89, -14.79], ["Al", -11.16, 2.01, -12.36], ["Al", -14.16, -5.1, -7.57], ["Al", -13.06, -10.02, -5.09], ["Al", -13.08, -8.12, -7.6], ["Al", -14.13, -7.02, -5.08], ["Al", -11.14, -2.1, -9.92], ["Al", -10.02, -6.98, -7.54], ["Al", -10.05, -5.1, -10.01], ["Al", -11.14, -4.01, -7.58], ["Al", -8.15, 0.9, -12.38], ["Al", -7.03, -4.03, -9.94], ["Al", -7.04, -2.12, -12.45], ["Al", -8.15, -0.98, -10.02], ["Al", -8.09, -5.09, -7.5], ["Al", -13.06, 2.01, -9.87], ["Al", -7.02, -8.09, -7.46], ["Al", -8.1, -7.0, -4.95], ["Al", -5.11, -2.11, -10.06], ["Al", -4.04, -7.0, -7.4], ["Al", -4.04, -5.09, -9.97], ["Al", -5.11, -4.02, -7.52], ["Al", -11.14, -8.09, -4.97], ["Al", -16.09, -1.0, -7.46], ["Al", -16.1, 0.92, -9.9], ["Al", -17.2, 2.01, -7.35], ["Al", -14.16, 0.89, -7.37], ["Al", -13.06, -4.01, -5.08], ["Al", -13.07, -2.09, -7.5], ["Al", -14.12, -1.01, -5.04], ["Al", -11.14, 3.95, -9.88], ["Al", -10.03, -0.98, -7.51], ["Al", -10.07, 0.93, -9.89], ["Al", -11.12, 2.02, -7.43], ["Al", -2.09, -5.11, -7.44], ["Al", -7.05, 2.02, -9.97], ["Al", -7.04, 3.92, -12.27], ["Al", -8.16, 5.02, -9.8], ["Al", -11.14, -2.09, -5.07], ["Al", -10.02, -6.99, -2.43], ["Al", -10.05, -5.09, -5.08], ["Al", -11.1, -3.99, -2.5], ["Al", -8.11, 0.93, -7.49], ["Al", -7.01, -4.0, -5.07], ["Al", -7.01, -2.09, -7.54], ["Al", -8.11, -0.98, -5.07], ["Al", -17.17, -2.11, -4.96], ["Al", -3.99, -0.98, -7.57], ["Al", -16.05, -5.1, -5.15], ["Al", -5.1, 2.02, -7.5], ["Al", -5.09, -2.08, -4.99], ["Al", -10.05, 5.0, -7.44], ["Al", -4.03, -5.07, -5.0], ["Al", -5.1, -3.99, -2.46], ["Al", -14.13, -5.08, -2.5], ["Al", -19.11, 2.04, -4.94], ["Al", -13.05, -8.09, -2.57], ["Al", -2.1, -1.0, -4.97], ["Al", -17.16, 3.93, -4.92], ["Al", -16.06, -0.99, -2.49], ["Al", -16.06, 0.9, -4.86], ["Al", -17.15, 2.02, -2.39], ["Al", -8.1, -5.08, -2.54], ["Al", -13.03, 2.02, -4.94], ["Al", -13.05, 3.94, -7.39], ["Al", -14.13, 5.03, -4.94], ["Al", -14.12, 0.93, -2.4], ["Al", -13.06, -3.97, -0.06], ["Al", -13.04, -2.09, -2.48], ["Al", -14.13, -0.96, -0.04], ["Al", -11.12, 3.93, -4.98], ["Al", -10.03, -1.0, -2.5], ["Al", -10.03, 0.94, -4.98], ["Al", -11.12, 2.02, -2.48], ["Al", -8.14, 6.93, -7.3], ["Al", -7.04, 2.03, -4.99], ["Al", -7.04, 3.92, -7.38], ["Al", -8.11, 5.01, -4.95], ["Al", -11.13, -2.06, 0.0], ["Al", -16.05, 5.06, -2.47], ["Al", -10.01, -5.09, -0.02], ["Al", -11.12, -3.96, 2.39], ["Al", -8.14, 0.95, -2.5], ["Al", -6.98, -3.99, -0.05], ["Al", -7.03, -2.1, -2.53], ["Al", -8.14, -0.94, -0.05], ["Al", -5.1, 3.93, -4.93], ["Al", -3.99, -0.99, -2.46], ["Al", -3.99, 0.94, -4.96], ["Al", -5.08, 2.05, -2.44], ["Al", -2.09, 0.94, -2.45], ["Al", -7.0, 8.05, -4.9], ["Al", -7.01, 9.93, -7.37], ["Al", -2.04, -0.96, 0.05], ["Al", -14.12, 6.94, -2.47], ["Al", -13.03, 2.04, 0.02], ["Al", -13.02, 3.94, -2.41], ["Al", -17.18, -4.02, -12.39], ["Al", -5.06, -2.08, -0.01], ["Al", -10.02, 5.04, -2.48], ["Al", -10.01, 6.94, -4.94], ["Al", -11.1, 8.04, -2.45], ["Al", -14.17, -5.12, -12.44], ["Al", -13.1, -10.02, -10.0], ["Al", -10.04, 0.97, -0.04], ["Al", -14.18, -7.02, -10.02], ["Al", -8.11, 6.96, -2.47], ["Al", -7.02, 2.08, -0.09], ["Al", -7.04, 3.95, -2.5], ["Al", -11.17, -4.03, -12.43], ["Al", -17.15, 3.97, 0.02], ["Al", -3.98, 5.07, -2.45], ["Al", -16.06, 0.96, 0.0], ["Al", -8.14, -1.03, -14.89], ["Al", -11.16, -8.12, -10.02], ["Al", -16.08, -1.02, -12.46], ["Al", -10.03, -11.14, -10.0], ["Al", -11.14, -10.01, -7.53], ["Al", -8.14, -5.13, -12.36], ["Al", -7.02, -10.03, -9.98], ["Al", -3.95, 0.95, -0.02], ["Al", -8.11, -7.01, -9.96], ["Al", -17.18, -8.13, -9.98], ["Al", -4.02, -7.03, -12.38], ["Al", -13.04, -2.04, 2.46], ["Al", -5.11, -4.03, -12.4], ["Al", -14.18, -11.11, -7.58], ["Al", -19.09, -4.0, -9.92], ["Al", -19.13, -2.13, -12.47], ["Al", -14.17, -13.0, -5.0], ["Cu", -18.15, -6.06, -8.79], ["Cu", -6.07, -0.05, -11.32], ["Cu", -15.13, -3.07, -11.19], ["Cu", -15.1, -3.05, -8.76], ["Cu", -12.13, -0.06, -13.69], ["Cu", -15.12, -9.06, -6.33], ["Cu", -15.12, -9.07, -3.94], ["Cu", -12.11, -6.06, -8.87], ["Cu", -9.08, -3.05, -11.13], ["Cu", -9.09, -3.05, -8.75], ["Cu", -6.06, -6.06, -8.7], ["Cu", -6.08, -6.05, -6.22], ["Cu", -15.13, -3.05, -6.35], ["Cu", -12.11, -0.03, -8.63], ["Cu", -12.07, -0.03, -6.26], ["Cu", -9.11, 2.97, -11.09], ["Cu", -9.09, 2.96, -8.65], ["Cu", -12.09, -6.04, -1.22], ["Cu", -9.08, -3.03, -6.37], ["Cu", -6.05, -6.03, -3.76], ["Cu", -12.08, 5.97, -6.26], ["Cu", -6.09, 5.98, -8.48], ["Cu", -6.04, 5.98, -6.12], ["Cu", -15.1, 2.96, -6.1], ["Cu", -15.11, -3.02, -1.3], ["Cu", -12.08, -0.02, -1.2], ["Cu", -9.09, 2.98, -6.19], ["Cu", -9.07, 2.99, -3.74], ["Cu", -12.09, -6.02, 1.12], ["Cu", -9.05, -3.01, 1.25], ["Cu", -6.04, -0.02, -1.29], ["Cu", -9.07, 9.0, -6.06], ["Cu", -9.04, 9.0, -3.67], ["Cu", -15.07, 3.01, -1.14], ["Cu", -18.15, -6.08, -11.18], ["Cu", -12.07, 6.01, -1.18], ["Cu", -12.08, 0.0, 1.2], ["Cu", -15.13, -9.07, -8.77], ["Cu", -9.08, 3.0, -1.28], ["Cu", -12.12, -6.07, -11.26], ["Cu", -6.06, 6.0, -3.75], ["Cu", -12.1, -12.08, -8.84], ["Cu", -3.03, 3.01, -1.14], ["Cu", -6.08, -6.07, -11.15], ["Cu", -9.09, 2.97, -13.48], ["Pd", -12.11, -0.05, -11.16], ["Pd", -12.1, -6.06, -6.37], ["Pd", -9.08, -9.04, -6.19], ["Pd", -15.12, 2.95, -8.53], ["Pd", -18.16, -0.05, -8.69], ["Pd", -18.14, -0.03, -6.07], ["Pd", -15.09, -3.04, -3.81], ["Pd", -12.08, -6.03, -3.71], ["Pd", -9.07, -3.04, -3.87], ["Pd", -6.06, -0.05, -8.86], ["Pd", -6.03, -0.02, -6.27], ["Pd", -3.06, -3.03, -6.32], ["Pd", -3.04, -3.05, -3.65], ["Pd", -15.1, 2.98, -3.64], ["Pd", -3.03, 3.01, -3.67], ["Pd", -12.08, -0.05, -3.72], ["Pd", -12.08, -6.02, 3.6], ["Pd", -9.06, -3.03, -1.22], ["Pd", -6.07, -0.01, -3.69], ["Pd", -12.06, 5.99, -3.72], ["Pd", -9.11, -3.09, -13.65], ["Pd", -12.11, -12.08, -6.38], ["Pd", -9.11, -9.07, -11.31], ["Pd", -9.08, -9.07, -8.74], ["Pd", -9.1, 2.95, -15.97]]}, "run_times": ["relaxations with the learned potential PET-MAD, and not DFT, 4 runs (210 atoms): 38 to 44 s each on 4 vCPUs (AMD EPYC).", "PBEsol test for moments, in VASP, 3 runs (210 atoms): 691 to 1,776 s each on 32 vCPUs (AMD EPYC, Intel Xeon).", "PBEsol relaxation, in VASP, 4 runs (210 atoms): 405 to 3,096 s each on 32 vCPUs (AMD EPYC, Intel Xeon).", "r²SCAN single point with optical matrix elements, in VASP, 6 runs (210 atoms): 1,344 to 4,036 s each on 32 vCPUs (AMD EPYC, Intel Xeon).", "PBEsol single point with optical matrix elements, in VASP, 6 runs (210 atoms): 1,406 to 1,975 s each on 32 vCPUs (AMD EPYC, Intel Xeon).", "LDA single point with optical matrix elements, in VASP, 6 runs (210 atoms): 1,351 to 2,226 s each on 32 vCPUs (AMD EPYC, Intel Xeon)."]}